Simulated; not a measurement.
{"formula": "Cs6Au2OCl2", "space_group": "C2/m", "property": "relaxed structure and formation energy", "method": {"name": "r²SCAN+rVV10", "program": "our DFT code"}, "notes": ["A learned potential took the relaxation's first steps, and DFT finished it. No distortion of lower symmetry was looked for, except any that an order of spins or orbitals brings, so the crystal may be unstable against one.", "The values with spin–orbit coupling rest on a further run, with no atom moved. All the others leave it out. In our tests on six compounds, our DFT code and VASP differed by 0.01 eV per atom on average in the coupling's effect on the formation energy.", "The hull is built from a list of measured and predicted phases of these elements, in the same method. Most of those were relaxed by a learned potential and then loosely by DFT, which in a few left the potential's cell as it was.", "In our tests the cohesive energies of 22 transition metals missed by 0.4 eV per atom on average, and a compound carries its elements' errors in proportion.", "A label such as Cs1 counts that element's sites, in the structure's order.", "The formation energy is relative to bcc Cs, fcc Au, O₂ molecules and Cl₂ molecules.", "Our list of phases has no other structure of this formula, so none was compared.", "In our tests on compounds of Rh, Ir, Pd, Pt or Au with oxygen or a halogen, the gap in r²SCAN+rVV10 was typically 30 to 50% narrower than HSE06's, which may itself be too wide."], "structure": {"cell": {"a": 8.492, "b": 13.739, "c": 8.532, "beta": 108.47}, "sites": [["Cs", "4i", 0.1982, 0, 0.2877], ["Cs", "8j", 0.2135, 0.1483, 0.71], ["Au", "4g", 0, 0.188, 0], ["O", "2c", 0, 0, 0.5], ["Cl", "4h", 0, 0.3402, 0.5]], "relaxed_in": "r²SCAN+rVV10", "before_relaxation": {"source": "a calculated one from the Alexandria database", "space_group": "C2/m", "cell": {"a": 8.691, "b": 14.305, "c": 8.86, "beta": 108.57}, "sites": [["Cs", "4i", 0.1985, 0, 0.3004], ["Cs", "8j", 0.2119, 0.1523, 0.7082], ["Au", "4g", 0, 0.1798, 0], ["O", "2c", 0, 0, 0.5], ["Cl", "4h", 0, 0.3389, 0.5]]}}, "values": {"formation_energy_eV_per_atom": -1.22, "energy_above_hull_meV_per_atom": 87, "cohesive_energy_eV_per_atom": 2.84, "band_gap_eV": 1.77, "gap_is_direct": false, "least_direct_gap_eV": 1.82, "density_g_per_cm3": 4.5, "volume_Å3_per_atom": 42.92, "magnetic_order": "none", "formation_energy_with_spin_orbit_eV_per_atom": -1.198, "band_gap_with_spin_orbit_eV": 1.75, "least_direct_gap_with_spin_orbit_eV": 1.79, "dimensions_of_bonding": 3, "is_polar": false, "nearest_neighbours_Å": {"Cs–O": 2.84, "Cs–Cl": 3.37, "Cs–Au": 3.54}, "neighbours": {"Cs1": "1 O at 2.84 Å, 2 Cl at 3.42 Å and 2 Au at 3.59 Å [CsOCl₂, with angles of 80 and 99°]", "Cs2": "1 O at 2.93 Å, 2 Cl at 3.37 and 3.45 Å and 2 Au at 3.54 and 3.65 Å [CsOCl₂, with angles of 92, 95 and 97°]", "Au": "6 Cs (2 at 3.54, 2 at 3.59 and 2 at 3.65 Å) [octahedron, angles 69 to 104°]", "O": "6 Cs (2 at 2.84 and 4 at 2.93 Å) [OCs₆ octahedron]", "Cl": "6 Cs (2 at 3.37, 2 at 3.42 and 2 at 3.45 Å) [ClCs₆ octahedron, angles 73 to 103°]"}, "lowest_mixture_of_other_formulas": [{"formula": "CsCl", "space_group": "Pm-3m", "share_of_atoms": 0.364, "formation_energy_eV_per_atom": -2.341, "structure_is_from": "the Materials Project"}, {"formula": "Cs6Au4O", "space_group": "P4/mnc", "share_of_atoms": 0.333, "formation_energy_eV_per_atom": -0.576, "structure_is_by_analogy": true}, {"formula": "Cs3AuO", "space_group": "P6_3/mmc", "share_of_atoms": 0.303, "formation_energy_eV_per_atom": -0.871, "structure_is_from": "the Materials Project"}], "energy_above_that_mixture_meV_per_atom": 87}, "notes_on_the_results": {"notes": ["No moments survive from a start with parallel spins.", "The band gap is indirect, from Γ to a point near k = (0.22, 1, 0.09). The least direct gap lies at a point near k = (0.72, 0, −0.24). Here k is in the reciprocal axes of the conventional cell."], "on_the_method": {"known_error": "On compounds with a large volume per atom in our tests, it missed measured formation enthalpies by 0.06 eV per atom and volumes by 1.7% on average. Its competing phases and elements may have used any of our builds. Put on one zero, their energies agreed within 0.13 meV per atom in nine of ten, but about one magnetic run in fifty ended in another state."}}, "run_times": {"relaxation_and_ground_state": ["The learned potential PET-MAD, first guess at the structure, which DFT may not use (11 atoms): 14 s on 4 vCPUs (AMD EPYC).", "Our DFT code, r²SCAN+rVV10 single point, 2 runs (11 atoms): 18 s (16 k-points) and 39 s (3×3×3 k-mesh, spin-polarised) on 4 vCPUs (Intel Xeon).", "Our DFT code, r²SCAN+rVV10 relaxation, 2 runs (11 atoms): 17 s (84 k-points, 2 steps) and 21 s (3×3×3 k-mesh, 6 steps) on 16 vCPUs (Intel Xeon).", "Our DFT code, r²SCAN+rVV10 single point with band energies, 3 runs (11 atoms, 3×3×3 k-mesh): from 8 s (bands at 32 k-points) to 11 s (bands at 30 k-points) on 16 vCPUs (Intel Xeon), summing to 30 s.", "Our DFT code, r²SCAN+rVV10+SOC single point with band energies (11 atoms, 16 k-points, bands at 12 k-points): 18 s on 16 vCPUs (Intel Xeon).", "Together these used 28 vCPU-minutes."]}}